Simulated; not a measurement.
{"formula": "Ba2Gd(BO3)2Cl", "space_group": "P2_1/m", "property": "altermagnetism and spin splitting", "method": {"name": "r²SCAN", "program": "dft", "known_error": "Its classing of a given order agreed with a second analysis for all 137 antiferromagnets in our tests, so it is as sure as the calculated order and structure."}, "notes": ["In the calculated order, spins are opposed in all of the Gd–Gd pairs at 3.79 Å and in none at 5.34 Å. The real crystal's pattern can be another.", "The remaining notes are on the crystal's structure and ground state.", "The gap in r²SCAN is typically 20 to 30% too narrow, by our tests.", "r²SCAN can choose the wrong magnetic order, or give one to a crystal that really has none."], "structure": {"cell": {"a": 6.478, "b": 5.336, "c": 11.384, "beta": 95.91}, "sites": [["Ba", "2e", 0.0939, 0.25, 0.2084], ["Ba", "2e", 0.3413, 0.25, 0.5735], ["Gd", "2e", 0.3461, 0.25, 0.9114], ["B", "2e", 0.6249, 0.25, 0.2778], ["B", "2e", 0.7894, 0.25, 0.9246], ["O", "2e", 0.4748, 0.25, 0.3545], ["O", "2e", 0.9902, 0.25, 0.9023], ["O", "4f", 0.2893, 0.5292, 0.7584], ["O", "4f", 0.3227, 0.5306, 0.0673], ["Cl", "2e", 0.8497, 0.25, 0.5848]], "relaxed_in": "r²SCAN", "starting_structure": "a calculated one from the Materials Project"}, "values": {"is_altermagnet": false, "largest_spin_moment_within_a_sphere_μB": 6.86}, "ground_state": {"method": "r²SCAN", "program": "dft", "energy_above_hull_meV_per_atom": 0, "magnetic_order": "antiferromagnetic"}, "notes_on_the_results": {"notes": ["It isn't an altermagnet, since an inversion takes one spin's atoms to the other's, which makes the two spins' bands the same at every k-point. None of the orders that were searched is one."]}}